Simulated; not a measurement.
{"material": "amorphous B₅₀H₅₀ at 1.806 g/cm³", "family": "covalent amorphous films", "design": {"base": "B", "second": "H", "second_percent": 50, "third": null, "third_percent": 0, "fourth": null, "fourth_percent": 0, "packing": 104}, "method": "VASP, version 6.6.1. Learned potentials (NEP89, and with Si also a NEP fitted to PBEsol) cool six melts of 100 to 155 atoms at the design's density, with springs that keep H₂, N₂ and O₂ from forming, and with Si also keep O from bonding to C or H. Each melt is cooled at four rates, and PET-MAD anneals the lowest in energy of those with no crystallites or stacked layers, so a design can end amorphous only because it was cooled faster. r²SCAN+rVV10 (PAW, one k-point) relaxes each glass's atoms at 0 K, and gives its stresses under strains of 1.5%, in which the potential proposes how the ions follow. Directions in which it slides are pinned, which can raise a modulus and lower κ, and a cell over 1.6 times as stiff as the median is left out. On four cells, r²SCAN gives the spectrum of independent electrons, whose empty bands are raised by HSE06's shift, and a finite field gives ε∞ and the Born charges, for κ. Where those miss their sum rule by over 0.015 e an atom the field is run again, and one that stays over 0.1 is left out. The index is from that ε∞, with the spectrum's dispersion. A cell has no ε∞ where its r²SCAN gap at the field's one k-point is under 0.25 eV, or where ε∞ differs by over 1.4 times between axes, is over 20, or lies far above its own spectrum's sum. Each cell's numbers of atoms are rounded so that it has an even number of electrons. The random starts are fixed, so a design always gives the same cells, and designs a point or two apart often share some.", "check_against_measurements": {"summary": "Against measurements on deposited films, at their measured densities, this method's mean error, and its root-mean-square error in a change, were: Young's modulus 15% high and 31% (9 cases, and 4 with no value); index 31% high and 76% (10 cases, and 7 with no value); dielectric constant κ 4% low and 23% (13 cases, and 1 with no value). Over amorphous materials of all sorts, they were 1% high and 2% for 50 bond lengths, and 1% high and 13% for 53 coordination numbers. The index did no better than predicting no change. No formation energy or thermal conductivity was compared.", "properties": {"Young's modulus": {"bar": "missed, with an error in a change of 31%, against a bar of 22% and 143% for predicting no change", "least_change_taken_as_resolved": "37%"}, "dielectric constant κ": {"bar": "missed, with an error in a change of 23%, against a bar of 15% and 40% for predicting no change", "least_change_taken_as_resolved": "27%"}, "mean bond length": {"bar": "missed, with an error in a change of 2.7% among films, against a bar of 2% and 22% for predicting no change", "least_change_taken_as_resolved": "4%"}, "mean coordination number": {"bar": "missed, with an error in a change of 13% (15% among films), against a bar of 10% and 69% for predicting no change", "least_change_taken_as_resolved": "17%"}}, "failed": {"refractive index": "an error in a change of 76%, against a bar of 3.5% and 18% for predicting no change"}}, "no_result": "Too few cells gave a relaxed glass. At this density 6 of the 6 melts ended with a large hole, or with no network that runs through the cell in all three directions, and are left out.", "run_times": ["melt and quenches on learned NEPs in LAMMPS, and an anneal on PET-MAD-S 1.6, 6 runs (154 atoms): 6,365 to 13,487 s each on 4 vCPUs (AMD EPYC, Intel Xeon)."]}